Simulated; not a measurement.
{"property": "adsorption energy", "adsorbate": "COS", "adsorbate_name": "carbonyl sulfide", "adsorbate_formula": "COS", "surface": "Ru(0001), with a full layer of H in fcc hollows", "series": ["Adsorption of COS on Ru(0001), changing how the surface is ended"], "definition": "The energy of the slab with one adsorbate, less those of the relaxed clean slab and the free adsorbate, so that a negative one means binding. It has no zero-point, thermal or spin–orbit term.", "method": "Plane-wave PAW DFT, with a dipole correction and Gaussian smearing of 0.2 eV, extrapolated to none. r²SCAN+rVV10 relaxed the slabs at a cutoff of 570 eV with a shifted 2×2 mesh, and their energies are single points with a shifted 3×3 mesh. rev-vdW-DF2 and vdW-DF2 each relaxed the lowest structure and its references again, with no search of its own (so a looser form may be lower in it) and with the slab scaled to its own lattice, at 510 eV (570 for vdW-DF2). The free adsorbate is in a box, at Γ with 0.01 eV of smearing. The DFT code's cutoffs are the middle of a smooth edge, and its single points have its search for lower electronic states. The slab's runs have no spin.", "slab": "The slab was cut from the bulk crystal, with 4 atomic layers. The lowest 2 are held at the bulk's places. Its cell has 64 Ru and 16 H, and one adsorbate on one side, which is 0.99 per nm².", "search": "The learned potential PET-MAD with D3 and another learned potential proposed poses from 208 starts and 24 further moves. DFT took a few steps in 13 trials, and went on to relax 5. The search was for the whole molecule, and didn't look for its reactions, whose products may lie much lower. Starts were put in contact, so a barrier may lie between the gas and a structure here.", "known_errors": "This sort of face wasn't checked against measurements. On others r²SCAN+rVV10 mostly bound small adsorbates too strongly, with mean errors of 23% for atoms, radicals and CO on bare metals, 31% for other molecules there and 41% on bare conducting compounds. Against the RPA on its own structures, on Cu, Ru, Mo and TiN, r²SCAN+rVV10 bound molecules more strongly by 0.42 eV on average (44%, in 38 cases), and atoms and radicals by 0.45 eV (12%, in 17). rev-vdW-DF2 did so by 21% and 13%. In 70 random cases, two searches that were at least as thorough as this one differed by over 0.05 eV in five (by up to 1.2 eV, or about 50%), and in a sixth only one of them found a minimum with the molecule whole. So a lower structure is missed in a few per cent or more. In 25 cases, 1.3 to 2 times the area moved the energy by 0.02 eV on average (1%), and 0.19 at most. On ten metallic faces two more held layers moved CO's and O's energies by 0.06 eV on average (2%), and by 0.13 at most.", "doubts": ["Some of these results are doubtful; see the notes after them."], "adsorption_energy_eV": {"r²SCAN+rVV10": -0.28, "rev-vdW-DF2": -0.22, "vdW-DF2": 0.6}, "agreement": "The functionals disagree on the sign, which is negative only in r²SCAN+rVV10 and rev-vdW-DF2. They span 0.88 eV, or 314% of r²SCAN+rVV10's value.", "lower_product_from_another_start": {"about": "So in r²SCAN+rVV10 the whole adsorbate is at best metastable. The barrier to this wasn't calculated and may be high, and other products may lie lower.", "binding": "It has become CHOS (with H from the slab, bonded to the surface's Ru). Within the slab 3 Ru–H bonds opened.", "energy_from_the_same_zero_eV": {"r²SCAN+rVV10": -0.78, "rev-vdW-DF2": -0.72, "vdW-DF2": -0.27}}, "in_r²SCAN+rVV10": {"geometry": {"about": "A bond here is a distance within 0.4 Å of the sum of two covalent radii, or 0.3 Å with H.", "binding": "Its C is bonded to 1 Ru of the surface; its S is bonded to 2 Ru of the surface. Within the slab 3 Ru–H bonds formed.", "bonds_to_the_surface": {"adsorbate C (which had bonds to 1 O and 1 S) to surface Ru (which had 3 H among its neighbours)": {"ang": [2.04], "bond_index_ICOBI": [0.65]}, "adsorbate S (which had bonds to 1 C) to surface Ru (which had 3 H among its neighbours)": {"ang": [2.38, 2.38], "bond_index_ICOBI": [0.48, 0.47]}}, "height_of_its_lowest_S_over_the_outermost_Ru_ang": 2.08, "its_most_changed_bonds_free_and_adsorbed_ang": {"S–C": [[1.557, 1.84]], "C–O": [[1.158, 1.183]]}, "angles_free_and_adsorbed_deg": {"at its bonded C": [[180.0], [124.9]]}, "largest_move_in_the_slab_but_for_H_ang": {"Ru": 0.17}, "shortest_distance_to_its_periodic_images_ang": 8.78}, "parts_of_the_energy_eV": {"straining_the_slab": 1.35, "straining_the_adsorbate": 2.61, "joining_the_two_in_those_shapes": -4.24}, "rVV10's_term_within_the_whole_eV": -0.35, "bader_charges_e": {"net_on_the_adsorbate's_atoms": -0.42, "at_its_closest_bonds_before_and_after": {"adsorbate C (which had bonds to 1 O and 1 S)": [0.57, 0.9], "adsorbate S (which had bonds to 1 C)": [0.56, -0.17], "surface Ru (which had 3 H among its neighbours)": [0.21, 0.3]}}, "dipole_of_the_free_adsorbate_debye": 0.8, "work_function_clean_and_covered_eV": [5.08, 5.42], "d_band_centre_of_the_clean_site_from_the_fermi_level_eV": {"Ru": -1.82}, "vibrations": {"about": "Harmonic and unscaled. The slab is fixed but for atoms bonded to the adsorbate (unless 6.5 or more times as heavy as their partner), so some modes are partly the slab's. The zero-point change is with all of it fixed. The adsorbed list has only modes with over 12% of their kinetic energy on the adsorbate. Modes against the surface are rough, and those under 100 cm⁻¹ aren't listed.", "free_per_cm": [2116, 891, 528, 527], "adsorbed_per_cm": [1786, 593, 515, 419, 312, 272, 237, 150, 138, 124], "change_of_zero_point_energy_on_adsorption_eV": 0.01}, "other_relaxed_structures": [{"binding": "No atom of it is within bonding distance of the surface, and it has no ordinary hydrogen bond.", "energy_from_the_same_zero_eV": -0.26}], "structure": {"about": "In Å, from the slab's nearest atom, with z along the outward normal.", "cell_ang": [[10.788, 0.0, 0.0], [-5.394, 9.343, 0.0], [0.0, 0.0, 24.0]], "adsorbate": ["O 0.01 -0.24 2.99", "C 0.01 0.40 2.00", "S 0.00 2.24 1.94"], "nearest_atoms_of_the_slab": ["Ru 0.00 0.00 0.00", "H 1.40 -0.79 0.83", "H -1.41 -0.78 0.83", "Ru -1.34 2.41 -0.02", "Ru 1.34 2.41 -0.02", "H 1.42 4.04 0.86", "H -1.43 4.03 0.86", "H 2.71 1.61 0.89", "H -2.71 1.61 0.89", "H 0.00 1.59 -1.03", "Ru 0.00 4.78 -0.16", "Ru 2.73 0.04 -0.16", "Ru -2.74 0.04 -0.16", "H 0.00 -3.07 0.88", "Ru 1.35 -2.32 -0.18", "Ru -1.36 -2.32 -0.17"]}}, "as_the_other_functionals_relaxed_it": {"rev-vdW-DF2": {"lattice_longer_by_percent": 0.5, "bond_from_its_C_to_Ru_ang": 2.05}, "vdW-DF2": {"lattice_longer_by_percent": 3.6, "binding": "Its C is bonded to 1 Ru of the surface; its S is bonded to 2 Ru of the surface.", "bond_from_its_C_to_Ru_ang": 2.09}}, "orbital_levels_from_the_vacuum_eV": {"about": "An empty level within 1.2 eV of the vacuum is left out.", "r²SCAN+rVV10": {"free_adsorbate": {"highest_filled": -7.72, "lowest_empty": -1.66}}}, "notes_on_the_results": {"doubts": ["It counts as whole, but has 1 S–C bond stretched by over 18%, and so has gone part of the way to a reaction."]}, "runs_below": "They are those on the slab with its adsorbate, and any that ran out of memory. The references' had like inputs, and are left out with their warnings. The first steps were stopped after six on purpose, which the DFT code can call a failure.", "run_times": ["relaxations with a learned potential, and not DFT (83 atoms): 17 s on one shared H100.", "search for poses with the learned potential PET-MAD-S 1.6.0 and D3 (83 atoms): 895 s on 16 vCPUs (AMD EPYC).", "r²SCAN+rVV10 first steps from several poses in the DFT code, 4 runs (83 atoms): 474 to 1,538 s each on 8 vCPUs (AMD EPYC, Intel Xeon).", "r²SCAN+rVV10 relaxation, 3 runs (83 atoms): 224 to 266 s each on 8 vCPUs (AMD EPYC, Intel Xeon).", "r²SCAN+rVV10 forces at displaced structures, for vibrations, in the DFT code (83 atoms): 2,752 s on 8 vCPUs (Intel Xeon).", "r²SCAN+rVV10 single point, 3 runs (83 atoms): 375 to 1,039 s each on 8 vCPUs (AMD EPYC, Intel Xeon).", "rev-vdW-DF2 relaxation, 2 runs (83 atoms): 202 to 478 s each on 8 vCPUs (AMD EPYC, Intel Xeon).", "rev-vdW-DF2 single point, 2 runs (83 atoms): 170 to 309 s each on 8 vCPUs (AMD EPYC, Intel Xeon).", "vdW-DF2 relaxation, 2 runs (83 atoms): 237 to 271 s each on 8 vCPUs (Intel Xeon).", "vdW-DF2 single point, 2 runs (83 atoms): 147 to 154 s each on 8 vCPUs (Intel Xeon)."]}